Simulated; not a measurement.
{"formula": "MoCrGaC", "space_group": "P-6m2", "property": "magnetocrystalline anisotropy and orbital moments", "method": {"name": "r²SCAN with spin–orbit coupling, in the projected form, by second variation, summed by tetrahedra", "program": "dft", "known_error": "On 20 ferromagnetic metals in our tests, given their measured structures and orders, it had the measured easy direction for 16 and the anisotropy constant within a factor of two for 10, but another order can reverse its sign. r²SCAN has no unique form for spins that can tilt. On 60 random magnets with small cells, in the DFT code but with smearing, older PAW data and coarser k-meshes, the spin–orbit part in its multicollinear form, which we trust less, differed from the projected form's by a median of 21%, and had the other sign for 6. In the projected form, second variation came within 10% of self-consistent runs for 56 of the 58 of those that had both."}, "notes": ["The anisotropy is for 0 K, and includes the dipolar energy. We haven't tested the orbital moments against measurements.", "An element's sites are numbered as they come in the structure.", "The remaining notes are on the crystal's structure and ground state.", "r²SCAN puts the magnetic metals Cr, Fe and Co too low in energy beside many of their compounds, so one that has been made can seem unstable, most of all where that element is among its competing phases.", "r²SCAN can give a metal moments that are too large, or that the real one lacks, and can choose the wrong order."], "caution": "The crystal's structure or ground state is in some doubt; see the notes after the results.", "structure": {"cell": {"a": 2.991, "c": 12.916}, "sites": [["Mo", "2g", 0, 0, 0.3347], ["Cr", "2h", "1/3", "2/3", 0.16], ["Ga", "1a", 0, 0, 0], ["Ga", "1d", "1/3", "2/3", 0.5], ["C", "2i", "2/3", "1/3", 0.2382]], "relaxed_in": "r²SCAN", "starting_structure": "a calculated one, made by putting other elements into a structure from the Materials Project or the Crystallography Open Database and relaxing it with the learned potential PET-OMat"}, "values": {"anisotropy_constant_MJ_per_m3": -0.38, "anisotropy_energy_meV_per_magnetic_atom": -0.12, "easy_plane_at_right_angles_to": "c", "direction_is_clear_of_the_k_point_error": true, "field_that_turns_it_out_of_the_plane_T": 2.0, "spin_magnetisation_T": 0.49, "orbital_moments_μB": {"spins along c": {"Mo": -0.002, "Cr": -0.002}, "spins along a": {"Mo": 0.005, "Cr": 0.003}}}, "ground_state": {"method": "r²SCAN", "program": "dft", "energy_above_hull_meV_per_atom": 10, "magnetic_order": "ferromagnetic", "kind_of_order_is_decided_in_this_method": false}, "notes_on_the_results": {"notes": ["Spin–orbit coupling is added to the collinear state by second variation. In r²SCAN the spin moments within atomic spheres are Mo −0.05, Cr 1.98, Ga1 −0.10, C −0.11 μB.", "The spins lie in the plane at right angles to c. Along c they cost 0.120 meV per magnetic atom more, so K = −0.384 MJ/m³, to within about 0.061 from the k-points and how they are summed.", "In meV per magnetic atom, the energy along a less that along c is made of −0.043 from spin–orbit coupling in second variation with smearing, −0.023 from removing the smearing and −0.054 from the dipolar fields between the atoms (without a sample's shape). Half the change in each element's spin–orbit energy is Mo −0.030, Cr +0.021, Ga −0.027, C +0.000. That splits what two elements cause together equally between them, and would add up to the first part if second order were exact. The shares leave out what removing the smearing adds, so they are at best a rough guide to which element causes the anisotropy.", "Orbital moments are means over a site's atoms, projected on orthogonalised (Löwdin) atomic orbitals, in second variation, and positive where parallel to the atom's spin.", "As a magnet it has no easy axis, and so no magnetic hardness.", "The dipolar part is summed over the spin density of the run without spin–orbit coupling. It leaves out each atom's field on itself, taking an atom to be all the points that lie nearest to it. With touching spheres as the atoms, it would be −0.049 meV per magnetic atom, in place of −0.054.", "In its projected form, r²SCAN sees the spin density only along the direction that is being tested, so a tilt of the spins away from that direction has no exchange field.", "The finest k-mesh has 3,528 points. The directions' energies are summed on it by tetrahedra, which have no smearing but converge more slowly with the k-mesh. The density, the spin and orbital moments and the elements' shares have a Gaussian smearing of 0.1 eV. The PAW data and the cutoff, of 528 eV, are the defaults of the DFT code.", "The remaining notes are on the crystal's structure and ground state.", "The magnetic order is undecided, since the lowest states are too close to rank with confidence."]}, "run_times": {"this_property": ["r²SCAN single point (8 atoms, 441 k-points, spin-polarised): 13 s on 4 vCPUs (Intel Xeon).", "NumPy and SciPy, dipolar sum over the spin density: 3 s on 4 vCPUs (Intel Xeon).", "r²SCAN single point with force-theorem magnetic anisotropy, continued from the converged state (8 atoms, 441 k-points, 3,528-point k-mesh for the non-self-consistent bands, spin-polarised): 1.8 min on 4 vCPUs (Intel Xeon).", "Together these used 8.2 vCPU-minutes."]}}